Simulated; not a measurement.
{"formula": "AcUZrO6", "space_group": "P-31c", "property": "relaxed structure and formation energy", "method": {"name": "r²SCAN+U (U = 1 eV on uranium)", "program": "dft", "known_error": "On oxides and halides of Ce and uranium in our tests, it missed measured formation enthalpies by 0.04 eV per atom on average."}, "notes": ["A learned potential took the relaxation's first steps, and DFT finished it. No distortion of lower symmetry was looked for, except any that an order of spins or orbitals brings, so the crystal may be unstable against one.", "The values with spin–orbit coupling rest on a further run, with no atom moved and the spins started along c. All the others leave it out.", "The hull is built from a list of measured and predicted phases of these elements, in the same method. Most of those were relaxed by a learned potential and then loosely by DFT, which in a few left the potential's cell as it was.", "The energies of the metals with a U, and of O₂, F₂ and Cl₂, each have a shift that is fitted to measured formation enthalpies.", "Our list of phases has no other structure of this formula, so none was compared.", "The moments on uranium are the spins alone, without the orbital moment, which opposes the spin and is usually as large or larger. The real moments on uranium, and their order, may be quite different, or they may vanish.", "Actinium and uranium have no stable isotopes, so this crystal is radioactive.", "The formation energy isn't corrected for spin–orbit coupling.", "In our tests on UO₂, CeO₂ and CeF₃, the gap in r²SCAN+U was about 1 to 3 eV too narrow (against the measured gaps in Chen and Kaltsoyannis, J. Phys. Chem. C 126, 11426, 2022; Lukens et al., Chemical Science, 2023; and Itoh et al., Journal of Luminescence, 2009).", "With spin–orbit coupling a gap in r²SCAN+U is usually too narrow, so it needn't be nearer the real one than the gap without.", "r²SCAN+U can choose the wrong magnetic order, or give one to a crystal that really has none."], "caution": "Some of these results are doubtful; see the notes after them.", "values": {"formation_energy_eV_per_atom": -3.71, "energy_above_hull_meV_per_atom": 64, "band_gap_eV": 2.54, "gap_is_direct": true, "least_direct_gap_eV": 2.54, "density_g_per_cm3": 7.38, "volume_Å3_per_atom": 16.3, "magnetic_order": "ferromagnetic", "kind_of_order_is_decided_in_this_method": false, "net_moment_μB_per_formula_unit": 1.0, "band_gap_with_spin_orbit_eV": 2.3, "dimensions_of_bonding": 3, "is_polar": false, "nearest_neighbours_Å": {"Zr–O": 2.11, "U–O": 2.15, "Ac–O": 2.56}, "neighbours": {"Ac": "6 O at 2.56 Å [AcO₆ octahedron]", "U": "6 O at 2.15 Å [UO₆ octahedron, angles 78 to 96°]", "Zr": "6 O at 2.11 Å [ZrO₆ octahedron, angles 80 to 95°]", "O": "1 Zr at 2.11 Å, 1 U at 2.15 Å and 1 Ac at 2.56 Å"}, "shortest_distances_of_other_pairs_Å": {"U–Zr": 3.3}, "lowest_mixture_of_other_formulas": [{"formula": "AcUO4", "space_group": "P2_1/c", "share_of_atoms": 0.667, "formation_energy_eV_per_atom": -3.741, "structure_is_by_analogy": true}, {"formula": "ZrO2", "space_group": "P2_1/c", "share_of_atoms": 0.333, "formation_energy_eV_per_atom": -3.841, "structure_is_from": "the Materials Project"}], "energy_above_that_mixture_meV_per_atom": 64}, "structure": {"cell": {"a": 5.715, "c": 10.375}, "sites": [["Ac", "2b", 0, 0, 0], ["U", "2c", "1/3", "2/3", 0.25], ["Zr", "2d", "2/3", "1/3", 0.25], ["O", "12i", 0.0059, 0.3686, 0.6429]], "relaxed_in": "r²SCAN+U (U = 1 eV on uranium)", "before_relaxation": {"source": "a calculated one from the Alexandria database", "space_group": "P-31c", "cell": {"a": 5.74, "c": 10.451}, "sites": [["Ac", "2b", 0, 0, 0], ["U", "2c", "1/3", "2/3", 0.25], ["Zr", "2d", "2/3", "1/3", 0.25], ["O", "12i", 0.0033, 0.3657, 0.6427]]}}, "notes_on_the_results": {"notes": ["The lowest orders that were compared lie within 1 meV per magnetic atom of each other, so in this method the crystal would order only below about 10 K, if at all, unless other pairs of spins couple more strongly.", "Through its 6 O, Ac shares corners with 6 U and 6 Zr. Through its 6 O, U shares edges with 3 Zr, and corners with 6 Ac. Through its 6 O, Zr shares edges with 3 U, and corners with 6 Ac.", "The formation energy is relative to fcc Ac, uranium's fitted energy, ω-Zr (not its usual form) and O₂'s fitted energy.", "The magnetic order is undecided, since the lowest states are too close to rank with confidence.", "Occupations of the f shells' natural orbitals, out of 1 for each spin, with U = 1 eV on uranium: U, majority 0.99, 0.25, 0.21 × 2, 0.08, 0.07 × 2 and minority 0.20, 0.16 × 2, 0.08, 0.07 × 2, 0.01. These 5f orbitals are found without spin–orbit coupling, which would mix them, so the real states are combinations of them.", "The electrons with a U may settle in several states, and this is the lowest that a search found in this cell.", "The band gap is direct, at a point near k = (0.27, 0, 0). Both edges of the gap belong to the majority spin. The valence bands are as high at Γ, to within 0.01 eV. Here k is in the reciprocal axes of the conventional cell."]}, "run_times": {"relaxation_and_ground_state": ["The learned potential PET-OMat, first guess at the structure, which DFT may not use (18 atoms): 8 s on 4 vCPUs (Intel Xeon).", "r²SCAN+U single point, 8 runs (18 atoms): from 22 s (48 k-points, light settings) to 64 s (4×4×4 k-mesh, spin-polarised, light settings) on 4 vCPUs (Intel Xeon), summing to 6.8 min.", "r²SCAN+U single point, 6 runs (spin-polarised): from 34 s (18 atoms, 196 k-points) to 1.8 min (36 atoms, 32 k-points, light settings) on 16 vCPUs (Intel Xeon), summing to 5.5 min.", "r²SCAN+U search for the lowest filling of the orbitals, 2 runs (18 atoms, 12 k-points, spin-polarised, light settings): 29 to 46 s each on 4 vCPUs (Intel Xeon).", "r²SCAN+U relaxation (18 atoms, 48 k-points, spin-polarised, 5 steps): 51 s on 16 vCPUs (Intel Xeon).", "r²SCAN+U single point with band energies, 3 runs (18 atoms, spin-polarised): from 24 s (32 k-points, bands at 16 k-points) to 31 s (196 k-points, bands at 16 k-points) on 16 vCPUs, summing to 83 s.", "r²SCAN+U+SOC single point with band energies, 2 runs (18 atoms, 32 k-points): 2.9 min (bands at 16 k-points) and 13 min (with a search for the band edges over many further k-points) on 16 vCPUs (Intel Xeon).", "Together these used 6.9 vCPU-hours."]}}